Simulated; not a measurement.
{"formula": "Ca2Ta2O7", "space_group": "Fd-3m", "property": "surface energy and band edges", "of": {"face": "(3 1 1)", "terminations": ["O (out of 3 O), with O at 0.18 Å, O at 0.42 Å, CaTa3 at 0.57 Å, O at 0.72 Å, O at 0.97 Å, 3 O at 1.17 Å and 2 O at 1.94 Å beneath it as cut", "2 O (out of 3 O), with 2 O at 0.76 Å beneath it as cut"]}, "method": {"name": "r²SCAN on a slab", "program": "dft"}, "notes": ["The cut shares one plane's atoms unevenly between the two sides, and a face that ends in a whole plane can have very different values.", "The cut breaks 13.3 Ca–O (2.26 to 2.65 Å) and 10.0 Ta–O (1.97 Å) bonds per nm², for the two new faces together.", "The slab's two sides differ, so its energy and stress are their means, and any pair of numbers is in the order of the terminations.", "The slab is bare and stoichiometric. A learned potential (PET-OMat) chose its cut.", "The values leave out spin–orbit coupling.", "The remaining notes are on the crystal's structure and ground state.", "A real form can lie above another if it is made at high pressure or temperature. DFT can also misrank two forms, as r²SCAN puts rutile above anatase, and hcp Co above bcc.", "The gap in r²SCAN is typically 20 to 30% too narrow, by our tests."], "caution": "Some of these results are doubtful; see the notes after them.", "values": {"mean_surface_energy_J_per_m2": null, "ionisation_energy_eV": null, "electron_affinity_eV": null}, "structure": {"origin_choice": 2, "cell": {"a": 10.432}, "sites": [["Ca", "16c", 0, 0, 0], ["Ta", "16d", 0.5, 0.5, 0.5], ["O", "8a", 0.125, 0.125, 0.125], ["O", "48f", 0.4326, 0.125, 0.125]], "relaxed_in": "r²SCAN", "starting_structure": "a measured one from the Crystallography Open Database", "slab": {"atoms": 132, "thickness_A": 18.9, "surface_cell": {"a": 7.38, "b": 12.78, "gamma": 106.8}}}, "ground_state": {"method": "r²SCAN", "program": "dft", "energy_above_hull_meV_per_atom": 15, "magnetic_order": "none"}, "notes_on_the_results": {"notes": ["As cut, the slab has an electric field inside, from a polar cut or from charge that passes between its sides, and it wasn't relaxed. Another termination of this face needn't have one. Such a field tilts a slab's levels, and makes its energy depend on its thickness. So its figures are unreliable, and none is given as a value.", "The remaining notes are on the crystal's structure and ground state.", "The crystal lies 15 meV per atom above another structure of this formula, one built by analogy with a form of Ca₂Nb₂O₇, in space group P2_1."], "on_the_method": {"known_error": "None applies, since it gives no value."}}, "run_times": {"this_property": ["The learned potential PET-OMat, first guess at the structure, which DFT may not use (22 atoms): 8 s on 4 vCPUs (AMD EPYC).", "The learned potential PET-OMat, screening and relaxations of candidate slabs, 5 runs (at most 128 atoms): from 87 s (1 face) to 5.2 min (7 faces) on 16 vCPUs (AMD EPYC), summing to 17 min.", "r²SCAN relaxation in a fixed cell, 5 runs (cell with vacuum): from 3.0 min (66 atoms, 6 k-points, 5 steps) to 90 min (132 atoms, 15 k-points, 8 steps) on 16 vCPUs (AMD EPYC), summing to 2.5 h.", "r²SCAN single point, 16 runs: from 10 s (22 atoms, 99 k-points) to 24 min (176 atoms, 9 k-points, cell with vacuum) on 16 vCPUs, summing to 88 min.", "r²SCAN single point, 6 runs: from 9 s (22 atoms, 48 k-points) to 99 s (66 atoms, 4 k-points, cell with vacuum) on 4 vCPUs (AMD EPYC), summing to 2.7 min.", "r²SCAN single point, 5 runs (cell with vacuum): from 14 min (132 atoms, 64 k-points) to 58 min (176 atoms, 32 k-points) on 32 vCPUs (AMD EPYC), summing to 2.2 h.", "r²SCAN single point with band energies (110 atoms, 6 k-points, bands at 14 k-points, cell with vacuum): 9.4 min on 16 vCPUs (AMD EPYC).", "r²SCAN single point with band energies (22 atoms, 3×3×3 k-mesh, bands at 1 k-point): 4 s on 4 vCPUs (AMD EPYC).", "r²SCAN single point with band energies (132 atoms, 40 k-points, bands at 17 k-points, cell with vacuum): 28 min on 32 vCPUs (AMD EPYC).", "HSE06 single point, 2 runs: 26 s (22 atoms, 3×3×3 k-mesh) and 23 min (66 atoms, 4 k-points, cell with vacuum) on 16 vCPUs (AMD EPYC).", "HSE06 single point (88 atoms, 6 k-points, cell with vacuum): 93 min on 32 vCPUs (AMD EPYC).", "Together these used 211 vCPU-hours.", "These runs were for 6 cuts of its faces together."]}}